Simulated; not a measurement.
{"title": "A matched pair for the selective deposition of Mo: Mo(PhEt)₂, with no inhibitor, on TiN(100) and on Al₂O₃", "precursor": "Mo(PhEt)₂ [bis(ethylbenzene)molybdenum]", "co-reactant": "H₂ [hydrogen]", "series": ["Selective deposition: each precursor, with no inhibitor, on two surfaces. The first is bare TiN(100), and the second is amorphous Al₂O₃ with 7.2 OH per nm²"], "method": "Plane-wave PAW DFT, on periodic slabs. Learned potentials quenched any glass and proposed the poses and paths, and r²SCAN+rVV10 refined the lowest, so it gives the structures, bond lengths and charges. The other functionals' energies are single points on those structures, with hybrids only where the slab has a gap. A lower pose or path may exist, and only a few sorts of first reaction were searched.", "known_errors": "Such calculations failed our test of whether they predict a measured selectivity. A kinetic rule, which we fixed beforehand, turned their energies into a call of growth on one surface, on the other, or with no selectivity. It was right for 22 of 50 published cases (44%), where always saying “no selectivity” is right for 25. Of the 25 selective cases it got 6 and had 3 backwards, and it called 9 of the other 25 selective. Where all the functionals agreed it was right for 19 of 38. On 24 further cases it got 11, as does that same guess. This tests the slabs, the energies and that rule together, and says nothing of any one energy's accuracy. The simpler comparisons of rates that are given here weren't tested themselves, and neither they nor the methods' agreement should be read as a forecast of whether or where a film grows. Each surface is one small, ideal patch, which is taken to stay as it is. A rate is that of the most reactive site that was found, however scarce, so a face with few such sites can seem as reactive as one with many. Steps, grain boundaries, dirt, later reactions, the precursor's decomposition in the gas and the growth of nuclei are left out, so a ratio of first steps' rates isn't a film's selectivity. This method's transition states missed our check against measurements: r²SCAN+rVV10 put 18 of 19, mostly of small molecules on silicon and metals, lower against the gas than experiments do, and was off by 0.38 eV on average (76% of their mean size, or 3.7 decades in a rate at 250 °C), and rev-vdW-DF2 by 0.30 eV (59%). A second check judged r²SCAN+rVV10's mean errors by pass marks that we fixed beforehand. Its measurements are mostly of small molecules, and its desorptions mostly of weakly bound ones, near 200 K. The 55 free-energy barriers to desorption from metals were 22% off, mostly too high, which passes, but is no better than guessing one value for all (rev-vdW-DF2 was 30% off, mostly too low, and misses). Without Au and Ag r²SCAN+rVV10's error is 32%, which would miss. The 31 on bare oxides and graphite were 18% off, which passes (rev-vdW-DF2 was 29% off, and misses). The 20 prefactors of desorption were 1.5 decades off, mostly too high, which only just passes, but is no better than guessing one value for all. The 16 free-energy barriers to a first reaction on metals were 26% off, mostly too low, which misses (rev-vdW-DF2 was 26% off, mostly too low, and misses). The 14 free-energy barriers to a layer's decomposition on metals were 51% off, mostly too high, which misses, and is no better than guessing one value for all (rev-vdW-DF2 was 50% off, and misses). The worst was four times too high, in a perfect layer that left its fragments no free site, and 3 more layers gave no value. The 10 chances that a precursor reacts at a collision were 4.2 decades off, too high in 8, which misses, and is no better than guessing one value for all (rev-vdW-DF2 was 4.0 decades off, too high in 8, and misses). About half of those references are our estimates from the dose that saturates a face, whereas the calculation is for its best site. The 12 chances that H₂ or CH₄ reacts at a collision with a metal were 1.6 decades off, too high in 12, which passes (rev-vdW-DF2 was 1.0 decades off, too high in 10, and passes). The 43 full layers' densities were 27% off, which misses. On metals the outcome was right for 42 of 43 molecules that react on heating, and 18 of 27 that leave whole, which misses. Another 5 of its slowest cases hadn't ended. No rate was checked for a precursor of Mo, Ru or Hf, on a native oxide, or for any precursor on a layer. The Al₂O₃ slab isn't in its lowest form. The values here count from the slab as it was prepared, unless they say otherwise.", "definitions": "Energies are electronic ones, in eV, with no zero-point term. A binding energy, a top and a reaction energy count from the surface and the molecule apart, and are negative where they lie lower. A reaction's top is its highest saddle, or what stands in for one, and its products may lie higher still. Its barrier is that top above the whole molecule's bound state, as it's given. No barrier was searched between that state and the gas or a path's start, so the desorption barrier is taken as the binding's size. A reaction's values are those of the site where its path was followed, and its product may lie lower at another. A table of the fastest reaction's rates takes each method's own fastest at each temperature. A star marks what is bound to the surface, and ·H a molecule or ligand that has taken up a hydrogen.", "rates": {"about": "Rates are by transition-state theory, from each named method's energies on r²SCAN+rVV10's structures, with a value for each temperature. The spread is the range of the methods' logarithms. rev-vdW-DF2 and optB88-vdW are close kin, so their agreement shows little. Gases are ideal, with their translation, rigid rotation, symmetry number and spin. Calculated vibrations are r²SCAN+rVV10's harmonic ones, of the whole molecule and of the surface's light atoms that it engages. A small imaginary one counts as real, and any under 50 cm⁻¹ is raised to that. Estimated vibrations come from a rule of ours, which turns a gas's rigid motions into soft vibrations and is fitted to calculated ones, so their prefactors are only typical ones. On 919 calculated states, most of them outside that fit, it misses the free energy's thermal part by 12% on average (about 13-fold in a rate at 280 °C), and by far more with bulky ligands, so it's shifted to match a like calculated state where there is one. Where H₂ meets a precursor's fragment, the estimate for a top or an added product is instead the median of the like calculated ones, which misses those by 7% on average. Every site is taken to cover 0.2 nm², to match the calculated one, to ignore its neighbours and to trap each molecule that strikes it while it's empty. Desorption follows from that by detailed balance. “At once” marks a constant over kT/h, about 10¹³ s⁻¹, where this theory fails and no spread is given. A reaction's rate is how fast an unreacted site is converted for good, if that were its only reaction. A product can fall back until its by-product leaves, or until a further step uses it up, which is assumed to take a second. Only the time that a site spends unreacted is counted, so a rate can exceed that step's. An H atom that splits off an arriving molecule on a metal is assumed not to return. The rate includes the wait for a molecule, so it can't exceed the collisions, and methods that all reach that limit may still differ on the barrier. Tunnelling, other conformers and a weakly bound molecule's free gliding are left out, so the spread isn't the whole error. These are single steps on an ideal face, and not rates of growth.", "celsius": [150, 250, 350], "pressures_Pa": {"precursor": 10, "co-reactant": 100}}, "surfaces": {"TiN(100)": {"is": "bare TiN(100)", "work_function_eV": {"r²SCAN+rVV10": 2.79}}, "Al₂O₃": {"is": "amorphous Al₂O₃ with 7.2 OH per nm²", "note": "This is one patch of 1.1 nm² of one glass, whose sites differ from each other and from other patches'.", "slab's_band_edges_from_the_vacuum_eV": {"r²SCAN+rVV10": {"highest_filled": -6.72, "lowest_empty": -2.13}, "HSE06-D3(BJ)": {"highest_filled": -7.6, "lowest_empty": -1.92}}}}, "precursor_on_the_clean_surfaces": {"Al₂O₃": {"cell": "2.22 nm², 222 atoms before the gas, 1×1 k-points and 540 eV", "whole_molecule": {"held_by": "no bond or hydrogen bond, going by distances", "shortest_distances_Å": {"its H to the face's Al": 2.77}, "bader_charge_of_the_bound_molecule_e": 0.02, "binding_energy_eV": {"r²SCAN+rVV10": -1.14, "rev-vdW-DF2": -0.96, "optB88-vdW": -1.32, "HSE06-D3(BJ)": -1.27, "spread": "0.36 eV (32%)"}, "vibrations": "calculated", "desorption": {"log10_prefactor_per_second_at_250_C": 18.2, "log10_rate_constant_per_second": {"r²SCAN+rVV10": [6.0, 8.3, 9.9], "rev-vdW-DF2": [8.1, 10.0, 11.3], "optB88-vdW": [3.8, 6.6, 8.4], "HSE06-D3(BJ)": [4.4, 7.1, 8.8], "spread": [4.3, 3.4, 2.9]}}}, "fastest_reaction_by_r²SCAN+rVV10_at_250_C": {"equation": "O–H* + Mo(PhEt)₂ → O–Mo(PhEt)(PhEt·H)*", "doubts": ["Some of these results are doubtful; see the notes after them."], "sort": "addition of the face's O–H to its PhEt ligand and its Mo", "lengths_at_its_top_Å": {"O–H, parting": 1.27, "H–C, forming": 1.35, "Mo–O, forming": 2.02}, "bader_charge_of_the_gas's_atoms_at_its_end_e": 0.69, "barrier_eV": {"r²SCAN+rVV10": 1.41, "rev-vdW-DF2": 1.42, "optB88-vdW": 1.35, "HSE06-D3(BJ)": 1.63, "spread": "0.28 eV (20%)"}, "top_eV": {"r²SCAN+rVV10": 0.27, "rev-vdW-DF2": 0.46, "optB88-vdW": 0.03, "HSE06-D3(BJ)": 0.36, "spread": "0.43 eV (159%)"}, "vibrations": "calculated", "log10_prefactor_per_second_at_250_C": 12.0, "notes_on_the_results": {"doubts": ["By r²SCAN+rVV10 at 250 °C its product mostly falls back, so its rate rests on the assumed further step, and would be higher if that is quicker.", "Its reaction energy is that of a lower form of the product, to which no way was calculated."]}}, "log10_rate_of_the_fastest_reaction_per_site_per_second": {"r²SCAN+rVV10": [-5.7, -7.6, -8.9], "rev-vdW-DF2": [-8.6, -10.0, -11.0], "optB88-vdW": [-3.4, -5.2, -7.0], "HSE06-D3(BJ)": [-6.7, -8.0, -9.3], "spread": [5.2, 4.8, 4.0]}, "other_reactions": [{"equation": "Mo(PhEt)₂ → Mo(PhEt)* + PhEt", "doubts": ["Some of these results are doubtful; see the notes after them."], "r²SCAN+rVV10": {"top_eV": 1.06}, "notes_on_the_results": {"doubts": ["Its saddle is very loose, or another motion's."]}}]}}, "co_reactant_on_the_clean_surface": {"TiN(100)": {"cell": "1.16 nm², 104 atoms before the gas, 3×3 k-points and 510 eV", "whole_molecule": {"held_by": "no bond or hydrogen bond, going by distances", "shortest_distances_Å": {"its H to the face's Ti": 2.24}, "bader_charge_of_the_bound_molecule_e": -0.02, "binding_energy_eV": {"r²SCAN+rVV10": -0.18, "rev-vdW-DF2": -0.12, "optB88-vdW": -0.13, "spread": "0.06 eV (33%)"}, "vibrations": "calculated", "desorption": {"log10_rate_constant_per_second": {"r²SCAN+rVV10": ["at once", "at once", "at once"], "rev-vdW-DF2": ["at once", "at once", "at once"], "optB88-vdW": ["at once", "at once", "at once"]}}}, "fastest_reaction_by_r²SCAN+rVV10_at_250_C": {"equation": "H₂ → H* + H*, on the face's metal atoms", "doubts": ["Some of these results are doubtful; see the notes after them."], "sort": "scission of its H–H bond on the face's metal atoms", "lengths_at_its_top_Å": {"H–H, parting": 1.4}, "bader_charge_of_the_gas's_atoms_at_its_end_e": -1.01, "barrier_eV": {"r²SCAN+rVV10": 1.18, "rev-vdW-DF2": 1.27, "optB88-vdW": 1.26, "spread": "0.09 eV (8%)"}, "top_eV": {"r²SCAN+rVV10": 1.01, "rev-vdW-DF2": 1.16, "optB88-vdW": 1.13, "spread": "0.15 eV (15%)"}, "reaction_energy_eV": {"r²SCAN+rVV10": 0.34, "rev-vdW-DF2": 0.64, "optB88-vdW": 0.52, "spread": "0.30 eV (88%)"}, "vibrations": "calculated", "log10_prefactor_per_second_at_250_C": 12.2, "notes_on_the_results": {"doubts": ["By r²SCAN+rVV10 at 250 °C its H could return within a second, so its rate holds only if that H is carried off."]}}, "log10_rate_of_the_fastest_reaction_per_site_per_second": {"r²SCAN+rVV10": [-7.3, -5.1, -3.6], "rev-vdW-DF2": [-9.1, -6.6, -4.8], "optB88-vdW": [-8.8, -6.3, -4.6], "spread": [1.8, 1.5, 1.2]}, "other_reactions": [{"equation": "H₂ → H* + H*, with one H going to the face's N", "r²SCAN+rVV10": {"top_eV": 0.68, "reaction_energy_eV": 0.59}, "notes_on_the_results": {"doubts": ["At 250 °C its product mostly falls back."]}}]}}, "co_reactant_on_what_the_precursor_leaves_at_250_C": {"Al₂O₃": {"the_fragment": "It's the product of O–H* + Mo(PhEt)₂ → O–Mo(PhEt)(PhEt·H)*. The fragment is taken as given. By r²SCAN+rVV10 at 250 °C and 10 Pa it forms at 10^-4.8 s⁻¹ for each site, and falls back at 10^2.8 s⁻¹. ·H₂ marks a ligand that has taken up two hydrogens. An atom that is called the face's may be the fragment's.", "cell": "2.22 nm², 259 atoms before the gas, 1×1 k-points and 540 eV", "whole_molecule": {"held_by": "no bond or hydrogen bond, going by distances", "shortest_distances_Å": {"its H to the face's O": 2.83}, "bader_charge_of_the_bound_molecule_e": 0.0, "binding_energy_eV": {"r²SCAN+rVV10": -0.06, "rev-vdW-DF2": -0.06, "optB88-vdW": -0.08, "HSE06-D3(BJ)": -0.08, "ωB97M-V": -0.07, "spread": "0.02 eV"}, "vibrations": "calculated", "desorption": {"log10_prefactor_per_second_at_250_C": 12.4, "log10_rate_constant_per_second": {"r²SCAN+rVV10": [12.8, 12.8, 12.7], "rev-vdW-DF2": [12.8, 12.7, 12.7], "optB88-vdW": [12.6, 12.6, 12.5], "HSE06-D3(BJ)": [12.5, 12.5, 12.5], "ωB97M-V": [12.7, 12.6, 12.6], "spread": [0.3, 0.3, 0.2]}}}, "fastest_reaction_by_r²SCAN+rVV10_at_250_C": {"equation": "Mo(PhEt)(PhEt·H)* + H₂ → MoH(PhEt)* + PhEt·H₂", "doubts": ["Some of these results are doubtful; see the notes after them."], "sort": "transfer of its hydrogen to the fragment's PhEt·H", "lengths_at_its_top_Å": {"H–H, parting": 0.74, "H–C, forming": 3.24, "Mo–H, forming": 4.17}, "barrier_eV": {"r²SCAN+rVV10": 1.23, "rev-vdW-DF2": 1.36, "optB88-vdW": 1.29, "HSE06-D3(BJ)": 1.27, "spread": "0.13 eV (11%)"}, "top_eV": {"r²SCAN+rVV10": 1.18, "rev-vdW-DF2": 1.3, "optB88-vdW": 1.21, "HSE06-D3(BJ)": 1.19, "spread": "0.12 eV (10%)"}, "reaction_energy_with_the_by_product_in_the_gas_eV": {"r²SCAN+rVV10": 1.83, "rev-vdW-DF2": 1.81, "optB88-vdW": 2.02, "HSE06-D3(BJ)": 1.77, "spread": "0.25 eV (14%)"}, "desorption_barrier_of_the_by_product_eV": {"r²SCAN+rVV10": 1.24, "rev-vdW-DF2": 1.18, "optB88-vdW": 1.37, "HSE06-D3(BJ)": 1.15, "spread": "0.22 eV (18%)"}, "vibrations": "calculated and estimated", "log10_prefactor_per_second_at_250_C": 11.3, "notes_on_the_results": {"doubts": ["The total spin changes on its way, and that crossing wasn't calculated.", "Its top has no imaginary vibration among the atoms that were moved, so it's very flat, or needs more of the face to move.", "Its saddle is very loose, or another motion's."]}}, "log10_rate_of_the_fastest_reaction_per_site_per_second": {"r²SCAN+rVV10": [-12.6, -8.4, -5.6], "rev-vdW-DF2": [-12.4, -8.5, -6.2], "optB88-vdW": [-14.8, -10.1, -7.0], "HSE06-D3(BJ)": [-11.9, -7.9, -5.4], "spread": [2.9, 2.2, 1.6]}, "other_reactions": [{"equation": "Mo(PhEt)(PhEt·H)* + H₂ → Mo(PhEt·H)(H₂)* + PhEt (one of its paths)", "r²SCAN+rVV10": {"reaction_energy_with_the_by_product_in_the_gas_eV": 0.66, "the_same_with_the_product_settled_to_a_lower_form_which_the_rates_do_not_use_eV": 0.44}, "notes_on_the_results": {"doubts": ["No path was found."]}}, {"equation": "Mo(PhEt)(PhEt·H)* + H₂ → Mo(PhEt·H)(H₂)* + PhEt (one of its paths)", "doubts": ["Some of these results are doubtful; see the notes after them."], "r²SCAN+rVV10": {"reaction_energy_with_the_by_product_in_the_gas_eV": 2.18, "the_same_with_the_product_settled_to_a_lower_form_which_the_rates_do_not_use_eV": 0.44}, "notes_on_the_results": {"doubts": ["Its rate has the by-product leave before the product takes its settled form. If the two go together, the reaction may last more readily than its rate says, by up to 5.3 decades in r²SCAN+rVV10 at 250 °C."]}}]}}, "run_times": {"about": "Measured hours of all the calculations that this pair draws on, most of which other records share. A card is a GPU.", "programs": ["dft", "dft", "PET-MAD-S 1.6.0", "dft-python", "simple-dftd3 1.7"], "r²SCAN+rVV10": {"core_hours": 2166.07}, "rev-vdW-DF2": {"core_hours": 90.79}, "optB88-vdW": {"core_hours": 78.74}, "HSE06-D3(BJ)": {"core_hours": 186.24, "card_hours": 0.09}, "ωB97M-V": {"core_hours": 570.56, "card_hours": 0.03}, "searches, and other runs": {"core_hours": 709.67, "card_hours": 0.29}}}